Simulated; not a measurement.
{"formula": "C10H10N4O2", "space_group": "C2/c", "property": "Bader charges", "method": {"name": "r²SCAN+rVV10, with Bader's analysis of the density", "program": "our DFT code", "known_error": "In our tests on over 100 crystals, our DFT code's and VASP's mean charges of an element differed by 0.01 e in the median, and by about 0.3 e at most, in perchlorates, where our DFT code's match a calculation with all the electrons."}, "notes": ["Sites are numbered by element in the order of the structure's list, and are given only where an element's atoms differ by 0.05 e or more.", "A Bader charge is not an oxidation state: in a salt it's usually smaller, and in an alloy it also counts how the atoms share the space.", "Our own script averages the atoms' charges, and gives any maximum of the density on a bond between two like atoms of a non-metal or metalloid to those atoms.", "The remaining notes are on the crystal's structure and ground state.", "In a crystal of molecules, the gap in r²SCAN+rVV10 was typically 35 to 45% narrower than by G₀W₀ in our tests."], "caution": "The crystal's structure or ground state is in some doubt; see the notes after the results.", "values": {"mean_charges_e": {"C": 0.64, "H": 0.11, "O": -1.21, "N": -1.27}, "charges_of_unlike_sites_e": {"C1": 1.46, "C2": 1.06, "C3": -0.07, "C4": 0.3, "C5": 0.45, "H1": 0.06, "H2": 0.13, "H3": 0.07, "H4": 0.1, "H5": 0.18, "N1": -1.31, "N2": -1.23}, "mean_basin_volumes_Å3": {"C": 8.7, "H": 5.5, "O": 17.4, "N": 12.8}}, "structure": {"cell": {"a": 11.029, "b": 9.47, "c": 9.722, "beta": 115.36}, "sites": [["C", "8f", 0.0245, 0.2466, 0.4482], ["C", "8f", 0.0568, 0.0237, 0.3249], ["C", "8f", 0.0849, 0.3242, 0.5958], ["C", "8f", 0.2004, 0.0625, 0.5661], ["C", "8f", 0.2239, 0.065, 0.0182], ["H", "8f", 0.0286, 0.4207, 0.5865], ["H", "8f", 0.0819, 0.2565, 0.6857], ["H", "8f", 0.1903, 0.3492, 0.6285], ["H", "8f", 0.2014, 0.3572, 0.919], ["H", "8f", 0.2478, 0.1157, 0.674], ["O", "8f", 0.0767, 0.2802, 0.161], ["N", "8f", 0.0928, 0.1209, 0.443], ["N", "8f", 0.1344, 0.0885, 0.8697]], "relaxed_in": "r²SCAN+rVV10", "starting_structure": "a measured one from the Crystallography Open Database"}, "ground_state": {"method": "r²SCAN+rVV10", "program": "our DFT code", "energy_above_hull_meV_per_atom": 230, "magnetic_order": "none"}, "notes_on_the_results": {"notes": ["The remaining notes are on the crystal's structure and ground state.", "Its volume ends 11% smaller and its cell's a ends 8% shorter than in the measured structure from which it began. The calculation leaves out thermal and zero-point expansion."]}, "run_times": {"this_property": ["Our DFT code, r²SCAN+rVV10 single point with Bader charges (52 atoms, 100 k-points): 34 s on 16 vCPUs (AMD EPYC)."]}}